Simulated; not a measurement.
{"formula": "IrPTe", "space_group": "Pbca", "property": "point defect", "of": {"defect": "Ge on P's site"}, "method": {"name": "HSE06 supercell at one k-point, with the atoms held where r²SCAN left them after a search in PBEsol, and corrected for its size", "program": "VASP 6.6.1, with our DFT code for the band gap and the permittivities, and pydefect 0.10.1 for the correction"}, "notes": ["Charges from +1 to −1 were calculated, in a supercell of 96 atoms whose images lie 12.2 Å apart. There, at one mean-value k-point, away from Γ, VASP relaxed eight defect structures with PBEsol, and then, with r²SCAN, the best at each charge that the defect held. A relaxation stops, often at its first step in the second functional, once it is predicted to gain under 4 meV more in the first or 8 meV in the second, and that gain is counted. One that runs out of steps may have up to 50 meV left. The size correction (after Kumagai and Oba) uses a static permittivity of 20 to 24 by axis.", "VASP then ran HSE06 on three of the defect's structures and on the perfect cell, with the atoms held. Those are the states that were stable in r²SCAN or might become so, and the hybrid hasn't tested any other charge. The valence-band top is the perfect cell's highest level, moved by r²SCAN's step from its k-point to the true top, and the gap of 1.5 eV is HSE06's by our DFT code. These values leave out spin–orbit coupling, which hardly changes the ground state's gap.", "Only the nearest neighbours are listed, so longer bonds may be left out.", "The remaining notes are on the crystal's structure and ground state.", "A real form can lie above another if it is made at high pressure or temperature. DFT can also misrank two forms, as r²SCAN puts rutile above anatase, and hcp Co above bcc."], "caution": "Some of these results are doubtful; see the notes after them.", "values": {"host_band_gap_eV": 1.53, "stable_charges": [0, -1], "transition_levels": [{"charges": "0/-1", "above_valence_band_eV": null, "below_conduction_band_eV": null}]}, "structure": {"cell": {"a": 6.069, "b": 6.089, "c": 12.305}, "sites": [["Ir", "8c", 0.0209, 0.174, 0.1418], ["P", "8c", 0.123, 0.5455, 0.1898], ["Te", "8c", 0.1197, 0.2112, 0.9271]], "relaxed_in": "r²SCAN", "starting_structure": "a calculated one from the Materials Project"}, "ground_state": {"method": "r²SCAN", "program": "our DFT code", "energy_above_hull_meV_per_atom": 36, "magnetic_order": "none"}, "notes_on_the_results": {"notes": ["A carrier is widely spread in the hybrid. In so small a cell its exchange with itself and the size correction then make its level too deep, so that isn't settled. In our tests such acceptors came out 0.15 to 0.35 eV deeper than measured.", "As the Fermi level rises through the gap, the defect's charge goes from 0 to −1. (0/−1) isn't settled, and came out 0.13 eV above the valence-band top and 1.40 eV below the conduction-band bottom. No positive state was found to be stable in the gap (though the crossing (+1/0) lies only 0.04 eV inside the valence band).", "Counting from the valence-band top, the study from r²SCAN's energies, in the same gap, has (0/−1) shallow, about 0.018 eV from the valence-band top by a hydrogen-like model.", "At a charge of −1, it has 3 Ir at 2.48 Å and 1 Te at 2.63 Å, where P had 3 Ir at 2.37 to 2.42 Å and 1 Te at 2.54 Å. At a charge of 0, with one unpaired electron and 36% of the atoms' spin on one Ge, two Ir and two Te, it has 3 Ir at 2.45 to 2.51 Å and 1 Te at 2.63 Å, where P had 3 Ir at 2.37 to 2.42 Å and 1 Te at 2.54 Å.", "At a charge of 0 a carrier has a wide orbital, which in so small a cell gains up to 0.07 eV too much by exchange with itself, so it may be bound that much less.", "The remaining notes are on the crystal's structure and ground state.", "Another structure of this formula, one built by analogy with a form of IrAsTe, in space group P2_13, lies 28 meV per atom below the crystal.", "Without spin–orbit coupling, a narrow gap in r²SCAN of a compound of Sb, Te, Hg or Tl can be too wide as well as too narrow."], "on_the_method": {"known_error": "Only two deep acceptors' levels were checked, which were 0.06 and 0.13 eV deeper than measured."}}, "run_times": {"this_property": ["Our DFT code, r²SCAN single point (24 atoms, 24 k-points): 15 s on 4 vCPUs (AMD EPYC).", "Our DFT code, HSE06 single point with band energies (24 atoms, 75 k-points, bands at 4 k-points): 6.2 min on 32 vCPUs (AMD EPYC).", "Our DFT code, r²SCAN single point with band energies (24 atoms, 75 k-points, bands at 4 k-points): 10 s on 16 vCPUs (AMD EPYC).", "Our DFT code, r²SCAN DFPT Γ-point phonons, permittivity and Born charges with their ground state (24 atoms, 48 k-points, further k-points of its own for the field's response): 3.3 min on 16 vCPUs (AMD EPYC).", "pydefect, finite-size charge corrections, 10 runs: 2 to 3 s each on 4 vCPUs, summing to 21 s.", "Its runs, timed or not, include those on the perfect crystal, and the semilocal search for the defect's structures."]}}